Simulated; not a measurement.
{"formula": "VOF2", "space_group": "P1", "property": "surface energy and band edges", "of": {"face": "(1 0 0)", "terminations": ["F (out of V2OF), with O (out of OF) at 0.37 Å, VO (out of VOF) at 1.53 Å, O (out of OF) at 1.86 Å and 2 F at 2.65 Å beneath it as cut", "F (out of OF), with V at 0.20 Å, F (out of VOF) at 0.33 Å, 2 F at 0.70 Å, F (out of OF) at 1.53 Å, V2O (out of V2OF) at 1.82 Å and F at 2.12 Å beneath it as cut"]}, "method": {"name": "r²SCAN+U (U = 1 eV on V) on a slab", "program": "dft"}, "notes": ["The cut isn't flat, but goes round some atoms.", "The cut breaks 7.4 V–F (1.95 to 2.08 Å) and 4.5 V–O (1.64 to 1.96 Å) bonds per nm², for the two new faces together.", "The slab's two sides differ, so its energy and stress are their means, and any pair of numbers is in the order of the terminations.", "In the slab, the orbitals that have a U started from the crystal's own filling. The free atoms were slightly shaken. The outer ions' other fillings weren't searched, and one may lie lower.", "The slab is bare and stoichiometric. A learned potential (PET-OMat) chose its cut and starting positions, from which r²SCAN+U relaxed it, with its middle held.", "The remaining notes are on the crystal's structure and ground state.", "In our tests on five chlorides and bromides, the gap in r²SCAN with a U was up to 1.5 eV too narrow. We have tested no fluoride, whose gap may be several eV too narrow.", "r²SCAN+U can choose the wrong magnetic order, or give one to a crystal that really has none."], "caution": "Some of these results are doubtful; see the notes after them.", "values": {"mean_surface_energy_J_per_m2": null, "ionisation_energy_eV": null, "electron_affinity_eV": null}, "structure": {"cell": {"a": 5.136, "b": 5.128, "c": 13.11, "alpha": 90.09, "beta": 90.34, "gamma": 119.9}, "sites": [["V", "1a", 0, 0, 0], ["V", "1a", 0.0142, -0.0019, 0.4939], ["V", "1a", 0.3268, 0.7071, 0.3278], ["V", "1a", 0.3669, 0.6686, 0.8375], ["V", "1a", 0.628, 0.327, 0.1631], ["V", "1a", 0.7344, 0.3616, 0.6661], ["O", "1a", -0.0092, 0.5724, 0.7501], ["O", "1a", 0.0774, 0.7757, 0.4196], ["O", "1a", 0.3488, 0.2581, 0.0862], ["O", "1a", 0.411, -0.0044, 0.2524], ["O", "1a", 0.6521, 0.7494, 0.914], ["O", "1a", 0.9156, 0.2686, 0.5856], ["F", "1a", 0.0665, 0.3317, 0.9157], ["F", "1a", 0.2543, 0.9297, 0.9134], ["F", "1a", 0.2509, 0.3582, 0.4174], ["F", "1a", 0.3376, 0.106, 0.5858], ["F", "1a", 0.4108, 0.4056, 0.7472], ["F", "1a", 0.5805, -0.0019, 0.7422], ["F", "1a", 0.5965, 0.5976, 0.2565], ["F", "1a", 0.6553, 0.9356, 0.4223], ["F", "1a", 0.7469, 0.0758, 0.0867], ["F", "1a", 0.7469, 0.6807, 0.5886], ["F", "1a", 0.9349, 0.6725, 0.0865], ["F", "1a", 0.9933, 0.4112, 0.2503]], "relaxed_in": "r²SCAN+U (U = 1 eV on V)", "starting_structure": "a calculated one from the Materials Project", "slab": {"atoms": 72, "thickness_A": 13.4, "surface_cell": {"a": 5.13, "b": 13.11, "gamma": 90.1}}}, "ground_state": {"method": "r²SCAN+U", "program": "dft", "energy_above_hull_meV_per_atom": 26, "magnetic_order": "ferromagnetic", "kind_of_order_is_decided_in_this_method": false}, "notes_on_the_results": {"notes": ["The slab, or the cell that it's set against, may not have kept the crystal's state of spins and orbitals, since the slab has under a quarter of that cell's gap. So its figures are unreliable, and none is given as a value.", "The remaining notes are on the crystal's structure and ground state.", "The crystal lies 26 meV per atom above another structure of this formula, one from our own calculations in space group Cc.", "The magnetic order is undecided, since the lowest states are too close to rank with confidence."], "on_the_method": {"known_error": "None applies, since it gives no value."}}, "run_times": {"this_property": ["The learned potential PET-OMat, first guess at the structure, which DFT may not use (24 atoms): 13 s on 4 vCPUs (AMD EPYC).", "The learned potential PET-OMat, screening and relaxations of candidate slabs, 3 runs (at most 96 atoms): from 1.8 min (1 face) to 13 min (16 faces) on 16 vCPUs, summing to 21 min.", "r²SCAN+U single point, 21 runs (spin-polarised): from 22 s (24 atoms, 48 k-points) to 14 min (120 atoms, 8 k-points, cell with vacuum) on 16 vCPUs, summing to 96 min.", "r²SCAN+U single point, 5 runs (120 atoms, spin-polarised, cell with vacuum): from 6.1 min (8 k-points) to 74 min (55 k-points) on 32 vCPUs, summing to 2.7 h.", "r²SCAN+U relaxation in a fixed cell, 12 runs (spin-polarised): from 30 s (24 atoms, 48 k-points, 7 steps) to 24 min (72 atoms, 24 k-points, cell with vacuum, 8 steps) on 16 vCPUs, summing to 2.0 h.", "r²SCAN+U single point with band energies, 3 runs (spin-polarised): from 19 s (24 atoms, 24 k-points, bands at 1 k-point) to 16 min (120 atoms, 18 k-points, bands at 22 k-points, cell with vacuum) on 16 vCPUs (Intel Xeon), summing to 29 min.", "HSE06 single point with band energies (24 atoms, 24 k-points, bands at 2 k-points, spin-polarised): 1.9 min on 16 vCPUs (Intel Xeon).", "HSE06 single point, 2 runs (72 atoms, 8 k-points, spin-polarised, cell with vacuum): 5.0 to 5.1 h each on 32 vCPUs (Intel Xeon).", "Together these used 478 vCPU-hours.", "These runs were for 5 cuts of its faces together."]}}